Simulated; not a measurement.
{"material": "amorphous SiO₂/largely crystalline HfO₂ with an oxide layer of 75% Lu and 25% Zr", "family": "dipole layers between amorphous silica and largely crystalline hafnia", "design": {"dopant": "Lu", "codopant": "Zr", "share": 25}, "added_cations_1e14_per_cm2": {"Lu": 5.44, "Zr": 1.81}, "method": "Learned potentials made this structure. NEP89 quenched the two films, and PET-MAD relaxed them, and then, with every mass set to 25 u, melted the middle of the stack at 5000 K, held it at 3200 K for 4.5 ps, cooled it to 1400 K in 9 ps and then to 100 K, and relaxed it. r²SCAN at 500 eV (PAW, Γ point, dipole correction) then relaxed it for up to 12 steps, towards 0.12 eV/Å. Atoms tagged 0 stayed where the potentials put them, and those tagged 2 moved as one body. The undoped stacks' and crystalline oxides' values were calculated beforehand in the DFT code, with the same PAW files. A threshold shift is the vacuum step of a blank, which is the same stack with a layer of HfO₂, less this stack's.", "check_against_measurements": "This method missed its check: for six elements, differences between mean shifts were 0.32 V off, where 0.25 was allowed and predicting no change gives 0.44. That supports a large change's direction, and not its size. The other quantities are unchecked. No measured shift was compared for Lu. No measured shift was compared for Zr.", "limits": "There is no silicon channel, gate metal or fixed charge, and the layer was put at the interface by hand. The potentials have no explicit long-range electrostatics. PET-MAD's energies favour large dipoles more than r²SCAN's do, so it probably exaggerates differences between layers. The slab's free faces can set its gap. The melt's height is fixed by an assumed volume for each oxide, which the added thickness mostly repeats.", "note": "This is one small glass. Its step scatters from glass to glass by 0.6 to 1.2 V, depending on the layer, so only the mean of many is a prediction. A state's shares are as the DFT code divides it among the atoms, and another division would give other shares.", "zero_of_the_shifts": "The blank only adds HfO₂ to HfO₂, which should shift nothing, yet its vacuum step lies 0.26 ± 0.05 V from that of the stack with no layer, for an unknown cause. So the zero of these shifts is unsure by about that much, and those from the blank were mostly more negative than the measured ones. This layer's mean shift is negative from the blank and positive from the stack with no layer, so the calculation doesn't show which way it moves a threshold.", "threshold_shift_of_all_cells_V": {"mean": -0.255, "standard_error": 0.071, "cells": 127, "mean_from_the_stack_with_no_layer": 0.009}, "r2SCAN": {"vacuum_step_hafnia_less_silica_eV": -1.429, "slab_gap_eV": 4.183, "highest_filled_state_shares": {"O": 0.92, "Si": 0.02, "Hf": 0.0, "Lu": 0.06, "Zr": 0.0}, "lowest_empty_state_shares": {"O": 0.39, "Si": 0.0, "Hf": 0.6, "Lu": 0.0, "Zr": 0.01}, "threshold_shift_V": 0.374, "largest_force_left_eV_per_angstrom": 0.678, "dopants": {"Lu": {"effective_coordination_number": 4.71, "oxygen_bond_angstrom": 2.173, "share_of_its_oxygens_on_Si": 0.52, "share_of_its_oxygens_on_Hf": 0.52}, "Zr": {"effective_coordination_number": 4.46, "oxygen_bond_angstrom": 2.062, "share_of_its_oxygens_on_Si": 0.4, "share_of_its_oxygens_on_Hf": 0.7}}, "Si_O_Si_bridges": 40, "oxygens_on_one_Si": 16, "O_O_bonds": 0}, "structure_from_the_learned_potentials": {"cell_angstrom": [10.5, 10.5, 29.0], "elements": "O Si O O O Si Si Si Si O O Si O O Si O O Si O O O Si O O O O O Si Si Si O O O O O Si O Si O Si O O O Si Si O O O Si Si O O Si O Si O O O O O O Si O O Si O O O O O O Si Hf O O Hf O Hf O Hf O O Hf O Hf O O O O O Hf Hf Hf O O Hf O O O Hf O Hf O Hf O O O O Hf Hf Hf Hf O Hf O O O Hf O O O O O Hf O Hf O O O O Hf O O O O Hf O O O O O Hf O O O Lu O O O Zr Lu O O Lu O O O Zr O O Lu O Lu Lu O", "tags": "000101101000011110101101111000110100010111000001100111101000011001010111222211211122221111112221221122221111221112222112212122111112211121222211111111111111111111111", "positions_angstrom": [[9.705, 2.914, 5.397], [5.353, 4.503, 6.808], [2.316, 9.972, 5.922], [6.724, 2.731, 10.233], [0.91, 6.389, 7.738], [7.539, 5.438, 11.744], [6.054, 2.238, 14.395], [0.956, 6.766, 6.138], [3.228, 1.424, 10.848], [6.154, 0.969, 8.003], [7.594, 1.298, 5.835], [10.492, 2.656, 8.547], [0.578, 3.699, 7.452], [6.531, 7.877, 10.21], [7.547, 2.504, 11.637], [3.838, 1.112, 12.27], [2.548, 0.038, 10.246], [9.18, 1.547, 6.174], [5.428, 10.143, 10.154], [6.654, 5.392, 6.428], [2.213, 2.711, 11.197], [3.322, 8.092, 13.028], [1.204, 1.643, 8.925], [0.665, 1.134, 12.834], [4.314, 8.336, 11.734], [6.621, 1.994, 12.858], [9.206, 8.51, 9.944], [7.882, 5.614, 7.434], [3.874, 9.891, 6.458], [2.011, 6.292, 8.923], [0.156, 10.298, 10.547], [6.219, 5.176, 10.797], [5.508, 2.968, 6.291], [9.384, 0.347, 15.123], [10.183, 0.298, 5.824], [0.75, 9.684, 6.387], [4.953, 0.424, 5.756], [8.005, 7.491, 9.702], [9.308, 1.839, 7.772], [0.532, 4.459, 13.788], [2.187, 0.604, 15.144], [9.878, 3.522, 14.492], [0.666, 5.363, 5.315], [6.073, 1.426, 6.438], [3.725, 6.947, 6.621], [9.153, 5.271, 6.589], [5.13, 4.514, 8.429], [1.424, 7.317, 10.083], [1.193, 3.92, 10.758], [10.303, 4.247, 6.131], [4.221, 5.457, 6.163], [10.335, 3.424, 9.96], [1.229, 0.087, 9.312], [9.63, 9.61, 12.718], [6.345, 4.175, 9.519], [3.804, 10.355, 8.023], [8.578, 6.328, 10.802], [2.442, 7.147, 5.685], [4.506, 8.368, 6.384], [0.769, 9.697, 8.02], [0.193, 8.203, 5.921], [5.725, 8.932, 11.197], [8.755, 1.413, 11.495], [7.91, 7.113, 8.084], [4.909, 0.551, 8.972], [3.798, 8.927, 14.333], [7.689, 4.542, 8.655], [4.211, 1.872, 9.636], [3.37, 6.848, 8.217], [5.929, 0.699, 15.011], [3.379, 6.518, 13.397], [10.011, 0.507, 11.9], [0.794, 6.65, 23.246], [0.786, 2.648, 21.678], [0.794, 5.173, 21.862], [4.292, 1.396, 23.259], [8.195, 3.948, 12.012], [6.029, 4.67, 18.131], [2.544, 5.499, 23.678], [0.606, 2.299, 19.554], [9.476, 3.842, 20.052], [0.628, 4.545, 12.127], [6.042, 4.059, 22.152], [6.044, 0.248, 23.685], [0.791, 1.393, 23.258], [7.79, 10.426, 21.864], [9.514, 1.245, 19.905], [0.06, 5.932, 14.234], [2.566, 9.141, 19.977], [2.03, 4.018, 14.255], [6.36, 7.475, 16.868], [4.071, 2.189, 19.42], [7.793, 6.649, 23.249], [4.289, 7.896, 21.671], [0.792, 10.428, 21.857], [9.45, 4.963, 18.31], [2.541, 2.69, 23.633], [7.788, 2.649, 21.673], [4.604, 2.996, 14.43], [0.588, 10.055, 14.401], [6.045, 7.939, 23.626], [7.792, 1.397, 23.257], [4.293, 10.424, 21.87], [2.542, 4.057, 22.157], [4.236, 3.659, 17.934], [10.325, 2.877, 17.756], [2.324, 1.321, 19.347], [1.731, 8.611, 12.62], [6.042, 9.311, 22.154], [9.542, 9.314, 22.143], [0.748, 6.657, 16.165], [2.812, 5.175, 18.392], [9.701, 6.594, 19.525], [4.293, 6.644, 23.254], [2.536, 7.942, 23.624], [9.535, 2.693, 23.635], [7.788, 7.899, 21.664], [0.825, 7.974, 19.526], [2.72, 5.905, 16.37], [9.544, 5.504, 23.676], [4.292, 5.173, 21.863], [7.244, 3.072, 15.155], [9.543, 7.944, 23.614], [4.124, 7.969, 19.546], [4.289, 2.645, 21.673], [2.541, 9.31, 22.149], [7.342, 6.261, 18.449], [2.495, 6.668, 19.682], [0.944, 8.023, 17.622], [2.524, 3.808, 19.922], [8.078, 7.836, 19.597], [9.544, 0.249, 23.674], [6.043, 5.497, 23.677], [9.609, 9.065, 20.022], [6.05, 1.249, 19.882], [7.877, 2.326, 19.571], [2.538, 0.247, 23.677], [0.557, 8.33, 15.142], [7.792, 5.176, 21.861], [0.795, 7.898, 21.66], [6.039, 2.69, 23.628], [9.541, 4.061, 22.158], [6.13, 3.859, 19.966], [7.814, 3.688, 17.869], [6.003, 8.88, 19.989], [8.948, 2.107, 16.276], [7.338, 6.053, 13.186], [2.036, 4.882, 9.738], [4.559, 0.884, 17.782], [0.154, 8.114, 11.304], [8.267, 5.065, 14.79], [9.27, 5.92, 16.496], [5.935, 5.572, 16.137], [2.635, 2.063, 13.646], [7.566, 8.804, 17.919], [7.025, 8.214, 15.263], [4.714, 6.254, 18.566], [6.224, 10.421, 18.384], [7.706, 1.122, 17.816], [0.88, 5.259, 17.908], [3.932, 5.165, 14.82], [6.694, 9.412, 12.353], [4.058, 10.26, 15.868], [7.538, 9.827, 14.133], [4.858, 8.763, 17.483]]}, "structure_after_r2SCAN": {"cell_angstrom": [10.5, 10.5, 29.0], "elements": "O Si O O O Si Si Si Si O O Si O O Si O O Si O O O Si O O O O O Si Si Si O O O O O Si O Si O Si O O O Si Si O O O Si Si O O Si O Si O O O O O O Si O O Si O O O O O O Si Hf O O Hf O Hf O Hf O O Hf O Hf O O O O O Hf Hf Hf O O Hf O O O Hf O Hf O Hf O O O O Hf Hf Hf Hf O Hf O O O Hf O O O O O Hf O Hf O O O O Hf O O O O Hf O O O O O Hf O O O Lu O O O Zr Lu O O Lu O O O Zr O O Lu O Lu Lu O", "tags": "000101101000011110101101111000110100010111000001100111101000011001010111222211211122221111112221221122221111221112222112212122111112211121222211111111111111111111111", "positions_angstrom": [[9.705, 2.914, 5.397], [5.353, 4.503, 6.808], [2.316, 9.972, 5.922], [6.639, 2.712, 10.16], [0.91, 6.389, 7.738], [7.441, 5.403, 11.64], [5.84, 2.384, 14.284], [0.956, 6.766, 6.138], [3.131, 1.374, 10.86], [6.154, 0.969, 8.003], [7.594, 1.298, 5.835], [10.492, 2.656, 8.547], [0.578, 3.699, 7.452], [6.684, 7.891, 10.263], [7.376, 2.497, 11.599], [3.647, 1.105, 12.332], [2.429, -0.003, 10.285], [9.18, 1.547, 6.174], [5.472, 10.117, 10.096], [6.654, 5.392, 6.428], [2.156, 2.747, 11.187], [3.368, 8.191, 12.962], [1.204, 1.643, 8.925], [0.462, 1.27, 12.714], [4.389, 8.413, 11.709], [6.365, 2.032, 12.775], [9.426, 8.267, 10.21], [7.882, 5.614, 7.434], [3.874, 9.891, 6.458], [2.011, 6.292, 8.923], [-0.084, 10.499, 10.375], [6.097, 5.151, 10.749], [5.508, 2.968, 6.291], [9.173, 0.85, 14.976], [10.183, 0.298, 5.824], [0.75, 9.684, 6.387], [4.953, 0.424, 5.756], [8.139, 7.424, 9.732], [9.308, 1.839, 7.772], [0.384, 4.851, 13.594], [1.963, 0.849, 15.019], [9.618, 4.198, 14.388], [0.666, 5.363, 5.315], [6.073, 1.426, 6.438], [3.725, 6.947, 6.621], [9.153, 5.271, 6.589], [5.13, 4.514, 8.429], [1.48, 7.193, 10.201], [1.158, 3.947, 10.662], [10.303, 4.247, 6.131], [4.221, 5.457, 6.163], [10.28, 3.417, 9.946], [1.128, 0.09, 9.326], [9.605, 9.669, 12.691], [6.324, 4.168, 9.481], [3.804, 10.355, 8.023], [8.549, 6.094, 10.67], [2.442, 7.147, 5.685], [4.506, 8.368, 6.384], [0.769, 9.697, 8.02], [0.193, 8.203, 5.921], [5.808, 8.955, 11.156], [8.528, 1.379, 11.53], [7.91, 7.113, 8.084], [4.909, 0.551, 8.972], [3.752, 8.994, 14.322], [7.689, 4.542, 8.655], [4.158, 1.816, 9.687], [3.37, 6.848, 8.217], [5.841, 0.885, 15.013], [3.412, 6.6, 13.245], [9.861, 0.517, 11.766], [0.612, 7.191, 22.909], [0.604, 3.189, 21.341], [0.612, 5.714, 21.525], [4.11, 1.937, 22.922], [8.018, 3.921, 12.021], [5.836, 5.149, 17.872], [2.362, 6.04, 23.341], [0.453, 2.838, 19.245], [9.279, 4.39, 19.721], [0.558, 4.709, 11.95], [5.86, 4.6, 21.815], [5.862, 0.789, 23.348], [0.609, 1.934, 22.921], [7.608, 10.967, 21.527], [9.358, 1.789, 19.627], [0.297, 6.488, 13.683], [2.383, 9.674, 19.652], [1.782, 4.253, 14.186], [6.08, 7.906, 16.632], [3.875, 2.689, 19.102], [7.611, 7.19, 22.912], [4.107, 8.438, 21.334], [0.61, 10.969, 21.52], [9.272, 5.499, 17.992], [2.359, 3.231, 23.296], [7.606, 3.19, 21.336], [4.35, 3.062, 14.334], [0.288, 10.413, 14.371], [5.863, 8.48, 23.289], [7.61, 1.938, 22.92], [4.111, 10.965, 21.533], [2.36, 4.598, 21.82], [4.044, 4.171, 17.625], [10.167, 3.412, 17.462], [2.135, 1.82, 19.039], [1.79, 8.67, 12.568], [5.86, 9.852, 21.817], [9.36, 9.855, 21.806], [0.574, 7.106, 15.854], [2.624, 5.713, 18.102], [9.519, 7.173, 19.128], [4.111, 7.185, 22.916], [2.354, 8.483, 23.287], [9.353, 3.234, 23.298], [7.606, 8.44, 21.327], [0.666, 8.495, 19.159], [2.574, 6.339, 16.1], [9.362, 6.045, 23.339], [4.11, 5.714, 21.526], [6.954, 3.387, 14.943], [9.361, 8.485, 23.277], [3.931, 8.51, 19.235], [4.107, 3.186, 21.336], [2.359, 9.851, 21.812], [7.16, 6.766, 18.13], [2.333, 7.185, 19.421], [1.116, 8.5, 17.271], [2.326, 4.309, 19.598], [7.891, 8.405, 19.253], [9.362, 0.79, 23.337], [5.861, 6.038, 23.34], [9.433, 9.603, 19.648], [5.877, 1.773, 19.551], [7.729, 2.833, 19.26], [2.356, 0.788, 23.34], [-0.252, 8.696, 15.037], [7.61, 5.717, 21.524], [0.613, 8.439, 21.323], [5.857, 3.231, 23.291], [9.359, 4.602, 21.82], [5.95, 4.369, 19.675], [7.633, 4.215, 17.516], [5.832, 9.428, 19.66], [8.781, 2.652, 16.006], [7.197, 6.224, 12.969], [2.044, 4.816, 9.621], [4.339, 1.399, 17.492], [0.271, 7.694, 11.674], [7.736, 5.498, 14.779], [9.162, 6.378, 16.136], [5.734, 5.913, 15.872], [2.366, 2.287, 13.481], [7.309, 9.3, 17.549], [6.91, 8.315, 15.0], [4.553, 6.78, 18.24], [6.032, 10.971, 18.031], [7.57, 1.633, 17.54], [0.694, 5.817, 17.64], [3.738, 5.27, 14.728], [6.712, 9.556, 12.299], [3.843, 10.591, 15.645], [7.488, 10.044, 14.062], [4.63, 9.262, 17.245]]}, "run_times": ["melt and quench of 2 cells with the learned potential PET-MAD, 64 runs (165 atoms): 2,137 to 4,841 s each on 4 vCPUs (AMD EPYC, Intel Xeon).", "r²SCAN relaxation, 127 runs (165 atoms): 140 to 736 s each on 16 vCPUs (AMD EPYC, Intel Xeon).", "HSE06 single point, 4 runs (165 atoms): 404 to 910 s each on 16 vCPUs (AMD EPYC, Intel Xeon)."]}